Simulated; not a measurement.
{"formula": "MnCo3Al2", "space_group": "P-3m1", "property": "surface energy and work function", "of": {"face": "(1 0 -1 0)", "termination": "MnCo2Al, with Co2Al2 at 1.16 Å beneath it as cut"}, "method": {"name": "r²SCAN on a slab", "program": "dft", "known_error": "In our r²SCAN tests on four faces of Fe and Ni, work functions were 0.25 to 1.0 eV too low, and Fe's mean surface energy matched measurement; other magnets' are untested."}, "notes": ["The slab was started in the crystal's magnetic order, and no other was tried at the face.", "The surface stress is rough: in our test on one face of a metal, it went from 0.8 to 1.9 N/m with the mesh and the thickness.", "The moments are sizes, for each element's outermost atoms, however deep those lie. Each is within a sphere whose radius is about 0.4 of its atom's shortest bond, so a change in that bond at the face changes the value by that alone.", "The slab is bare and stoichiometric. A learned potential (PET-OMat) chose its cut and starting positions, from which r²SCAN relaxed it. A reconstruction may have been missed, and no other thickness was tried.", "The remaining notes are on the crystal's structure and ground state.", "r²SCAN puts the magnetic metals Cr, Fe and Co too low in energy beside many of their compounds, so one that has been made can seem unstable, most of all where that element is among its competing phases.", "r²SCAN can give a metal moments that are too large, or that the real one lacks, and can choose the wrong order."], "structure": {"cell": {"a": 4.008, "c": 9.849}, "sites": [["Mn", "2d", "1/3", "2/3", 0.1644], ["Co", "2c", 0, 0, 0.2531], ["Co", "2d", "1/3", "2/3", 0.4178], ["Co", "2d", "1/3", "2/3", 0.9161], ["Al", "1a", 0, 0, 0], ["Al", "1b", 0, 0, 0.5], ["Al", "2d", "1/3", "2/3", 0.6702]], "relaxed_in": "r²SCAN", "starting_structure": "a guess, made by putting other elements into another crystal's structure, and relaxing or resizing it with learned potentials", "slab": {"atoms": 72, "thickness_A": 10.4, "surface_cell": {"a": 4.01, "b": 19.7, "gamma": 90.0}}}, "values": {"surface_energy_J_per_m2": 2.66, "work_function_eV": 4.31, "tensile_surface_stress_averaged_over_directions_N_per_m": 0.5, "outer_atoms_move_out_from_slab_middle_A": {"Mn": 0.01, "Co": -0.07, "Al": -0.07}, "moment_within_spheres_of_topmost_atoms_μB": {"Mn": 3.72, "Co": 1.57}, "their_moment_within_spheres_in_the_crystal_μB": {"Mn": 3.07, "Co": {"least": 0.34, "greatest": 1.01}}}, "ground_state": {"method": "r²SCAN", "program": "dft", "energy_above_hull_meV_per_atom": 6, "magnetic_order": "antiferromagnetic"}, "notes_on_the_results": {"notes": ["The cut breaks 25.3 Co–Al (2.43 to 2.47 Å), 20.3 Co–Co (2.82 to 2.85 Å), 15.2 Mn–Al (2.82 to 2.83 Å), 15.2 Mn–Co (2.45 to 2.47 Å) and 5.1 Al–Al (2.86 Å) bonds per nm², for the two new faces together."]}, "run_times": {"this_property": ["The learned potential PET-OMat, first guess at the structure, which DFT may not use (24 atoms): 8 s on 4 vCPUs (AMD EPYC).", "The learned potential PET-OMat, screening and relaxations of candidate slabs, 3 runs (at most 96 atoms): from 47 s (1 face) to 2.1 min (6 faces) on 16 vCPUs (AMD EPYC), summing to 4.0 min.", "r²SCAN relaxation in a fixed cell, 6 runs (spin-polarised, cell with vacuum): from 65 s (24 atoms, 81 k-points, 7 steps) to 25 min (96 atoms, 18 k-points, 7 steps) on 16 vCPUs, summing to 59 min.", "r²SCAN single point, 10 runs (spin-polarised): from 50 s (24 atoms, 784 k-points) to 21 min (96 atoms, 42 k-points, cell with vacuum) on 16 vCPUs (Intel Xeon), summing to 73 min.", "Together these used 36 vCPU-hours.", "These runs were for 6 cuts of its faces together."]}}